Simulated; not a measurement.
{"formula": "MgTe6O13", "space_group": "R-3", "property": "elastic stiffness", "method": {"name": "r²SCAN, from the stresses under strains of about 1% with the atoms relaxed, at 0 K", "program": "dft", "known_error": "In our tests of r²SCAN on semiconductors and insulators without moments, the bulk modulus was typically 6% from the measured one (167 crystals), and the shear modulus 4%, mostly too high (57)."}, "notes": ["The constants are the independent ones, in Voigt's notation, with x along a and y in the plane of a and b.", "The first three moduli are a polycrystal's, as Hill's means of Reuss's and Voigt's bounds, and they give the sound speeds and the Debye temperature. The hydrostatic bulk modulus is a single crystal's, in the limit of zero pressure. The minimum conductivity is Cahill's estimate of what vibrations alone would carry in the same solid fully disordered, at high temperature, and isn't the crystal's.", "An elastically stable crystal can still have unstable vibrations.", "The values leave out spin–orbit coupling.", "The remaining notes are on the crystal's structure and ground state.", "The gap in r²SCAN is typically 20 to 30% too narrow, by our tests."], "structure": {"cell": {"a": 10.205, "c": 19.148}, "sites": [["Mg", "6c", 0, 0, 0.2434], ["Te", "18f", 0.0624, 0.2321, 0.9088], ["Te", "18f", 0.0832, 0.238, 0.4042], ["O", "6c", 0, 0, 0.412], ["O", "18f", 0.0021, 0.2524, 0.5528], ["O", "18f", 0.0516, 0.1921, 0.8136], ["O", "18f", 0.055, 0.183, 0.0693], ["O", "18f", 0.091, 0.8873, 0.307]], "relaxed_in": "r²SCAN", "starting_structure": "a measured one from the Crystallography Open Database"}, "values": {"bulk_modulus_GPa": 47.1, "shear_modulus_GPa": 35.1, "young_modulus_GPa": 84.3, "poisson_ratio": 0.2, "elastically_stable": true, "elastic_constants_GPa": {"C11": 108, "C12": 24.2, "C13": 12.1, "C33": 111, "C44": 25.3, "C14": 1.7, "C15": -6.4}, "density_g_per_cm3": 5.76, "hydrostatic_bulk_modulus_GPa": 47.1, "bulk_modulus_bounds_GPa": [47.1, 47.1], "shear_modulus_bounds_GPa": [33.0, 37.1], "universal_anisotropy_index": 0.62, "bulk_over_shear_modulus": 1.34, "young_moduli_along_x_y_z_GPa": [99.4, 99.4, 109], "linear_compressibilities_along_x_y_z_per_TPa": [6.87, 6.87, 7.5], "longitudinal_sound_speed_km_per_s": 4.04, "transverse_sound_speed_km_per_s": 2.47, "mean_sound_speed_km_per_s": 2.73, "debye_temperature_K": 334, "minimum_lattice_thermal_conductivity_W_per_m_K": 0.84}, "ground_state": {"method": "r²SCAN", "program": "dft", "energy_above_hull_meV_per_atom": 1, "magnetic_order": "none"}, "run_times": {"this_property": ["r²SCAN relaxation in a fixed cell for the elastic constants, 5 runs (40 atoms, 50 k-points): from 28 s (5 steps) to 1.7 min (7 steps) on 16 vCPUs (AMD EPYC), summing to 6.4 min."]}}